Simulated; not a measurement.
{"material": "amorphous Hf₅₂Lu₄₈ oxide", "family": "amorphous high-κ oxides", "design": {"base": "Hf", "second": "Lu", "second_percent": 48, "third": null, "third_percent": 0, "fourth": null, "fourth_percent": 0, "nitrogen": 0}, "nominal_atomic_percent": {"Hf": 18.84, "Lu": 17.39, "O": 63.77}, "method": "One cell of this glass, which learned potentials quenched from the melt and DFT then relaxed. One cell's values scatter about the glass's. Springs kept the hot anions from pairing. So fast a quench leaves more disorder than a real glass has, and the composition may really crystallise or unmix. VASP then calculated the cells in r²SCAN+rVV10 at one k-point, without spin. A cell counts as relaxed if no force is over 0.15 eV/Å. A learned potential proposes how the ions follow a strain or a field, and directions in which it slides are pinned. That can leave one cell's modulus a fifth too high. The moduli are Voigt's averages, an upper bound. Neighbours are counted within 1.32 times the cation's usual distance to its three nearest anions, and their means are over the cations. The mean bond length averages each kind of bond's median. The formation energy is from the elements' crystals and molecules, whose runs had their own cutoff and k-meshes, with no correction. The electrons' responses are plain r²SCAN's. The spectrum is of independent electrons on a finer mesh, with the empty bands raised by HSE06's shift. Tauc's line is fitted where α is 30,000 to 200,000 per cm, and no gap is given where it ends well below the cells' lowest transitions. The index is at 633 nm, from ε∞ in a finite field, with that spectrum's dispersion.", "check_against_measurements": {"summary": "Against measurements on dense films and bulk glasses of oxides and oxynitrides, this method's mean error, and its root-mean-square error in a change, were: density 1% low and 5% (45 cases); Young's modulus 18% low and 21% (29 cases); index 1% high and 3% (34 cases); dielectric constant κ 3% low and 37% (76 cases); Tauc gap 13% low and 23% (31 cases, and 1 with no value). Over amorphous materials of all sorts, they were 1% high and 2% for 50 bond lengths, and 1% high and 13% for 53 coordination numbers. No formation energy or thermal conductivity was compared.", "properties": {"density": {"bar": "met", "least_change_taken_as_resolved": "12%"}, "Young's modulus": {"bar": "missed, with an error in a change of 21% (23% among films), against a bar of 11% and 64% for predicting no change", "least_change_taken_as_resolved": "26%"}, "refractive index": {"bar": "missed, with an error in a change of 4.1% among films, against a bar of 3.5% and 19% for predicting no change", "least_change_taken_as_resolved": "7%"}, "dielectric constant κ": {"bar": "missed, with an error in a change of 37% (45% among films), against a bar of 15% and 90% for predicting no change", "least_change_taken_as_resolved": "57%"}, "Tauc gap": {"bar": "missed, with an error in a change of 23%, against a bar of 9% and 39% for predicting no change", "least_change_taken_as_resolved": "26%"}, "mean bond length": {"bar": "missed, with an error in a change of 2.7% among films, against a bar of 2% and 22% for predicting no change", "least_change_taken_as_resolved": "4%"}, "mean coordination number": {"bar": "missed, with an error in a change of 13% (15% among films), against a bar of 10% and 69% for predicting no change", "least_change_taken_as_resolved": "17%"}}}, "atoms_in_the_cell": {"Hf": 19, "Lu": 18, "O": 65}, "density_g_per_cm3": 9.182, "youngs_modulus_gpa": 167.582, "mean_coordination": 6.324, "mean_bond_length_angstrom": 2.187, "formation_energy_ev_per_atom": -3.769, "static_dielectric_constant": 14.998, "refractive_index": 2.01, "tauc_gap_ev": 5.428, "bulk_modulus_gpa": 133.28, "shear_modulus_gpa": 64.932, "electronic_dielectric_constant": 3.931, "hse06_gap_between_levels_at_gamma_ev": 5.25, "failures": [], "structure_from_the_learned_potential": {"cubic_cell_side_angstrom": 11.134, "positions_angstrom": {"Hf": [[4.74, 9.013, 10.538], [5.651, 10.22, 7.701], [5.538, 5.045, 10.567], [10.685, 11.02, 2.005], [8.459, 0.774, 7.875], [3.005, 9.938, 2.039], [7.46, 10.57, 4.789], [2.875, 6.805, 2.986], [10.764, 6.672, 8.754], [8.849, 2.069, 3.71], [3.546, 3.518, 1.49], [8.459, 5.431, 2.301], [1.674, 1.793, 3.621], [2.578, 4.124, 9.141], [5.318, 1.669, 9.812], [8.54, 4.308, 9.004], [10.852, 2.794, 0.418], [6.082, 6.932, 4.955], [4.795, 1.279, 4.407]], "Lu": [[0.356, 4.86, 3.156], [2.495, 1.64, 6.982], [3.193, 4.535, 5.405], [2.16, 6.937, 10.893], [10.774, 3.484, 6.419], [5.252, 6.867, 7.991], [7.78, 10.856, 0.707], [7.895, 7.153, 10.479], [5.966, 7.77, 2.062], [9.081, 8.572, 2.978], [10.362, 10.021, 9.846], [2.215, 0.872, 10.326], [10.847, 10.927, 5.678], [8.814, 8.498, 7.086], [3.494, 9.558, 5.064], [2.123, 9.055, 8.071], [0.344, 7.932, 4.85], [7.517, 2.964, 0.724]], "O": [[9.665, 9.688, 0.808], [1.464, 9.385, 6.006], [4.181, 2.636, 5.735], [9.964, 5.052, 7.702], [7.533, 5.137, 0.462], [0.773, 8.313, 9.667], [6.786, 1.302, 4.041], [7.514, 10.207, 6.898], [9.34, 9.232, 5.153], [9.365, 1.619, 1.604], [6.398, 1.019, 8.123], [6.185, 9.481, 0.793], [5.667, 7.017, 11.068], [8.532, 0.069, 9.786], [1.343, 5.745, 9.311], [6.998, 7.427, 6.621], [5.438, 3.854, 1.077], [3.765, 1.976, 0.17], [1.204, 2.958, 10.182], [3.539, 2.247, 8.808], [10.028, 10.522, 7.685], [1.965, 11.085, 8.414], [4.713, 5.965, 6.056], [1.96, 3.866, 7.222], [1.681, 6.25, 4.574], [6.542, 3.336, 9.764], [6.805, 6.015, 3.397], [7.811, 3.53, 2.764], [3.635, 2.162, 3.024], [9.266, 8.214, 9.178], [3.71, 7.983, 1.322], [8.952, 2.698, 7.711], [3.324, 4.972, 11.119], [6.989, 8.722, 3.924], [4.393, 10.614, 3.201], [8.508, 10.778, 2.943], [4.565, 7.744, 3.929], [9.237, 3.07, 10.427], [0.159, 0.65, 0.035], [10.847, 1.11, 3.739], [6.169, 8.704, 8.992], [2.231, 8.733, 3.472], [1.321, 3.061, 1.93], [0.45, 1.562, 6.524], [1.414, 6.328, 1.725], [6.983, 5.787, 9.016], [4.137, 8.929, 7.054], [10.13, 4.382, 1.569], [4.709, 10.802, 9.436], [4.375, 5.067, 8.839], [3.533, 7.83, 9.409], [1.387, 3.487, 4.632], [9.84, 3.616, 4.501], [2.703, 0.566, 4.999], [3.016, 10.091, 0.039], [5.382, 10.79, 5.628], [1.608, 0.211, 2.18], [8.85, 0.864, 5.543], [3.595, 4.932, 3.135], [9.936, 6.545, 3.456], [10.792, 7.52, 6.908], [8.071, 7.394, 1.508], [6.41, 1.217, 0.304], [10.985, 9.475, 3.243], [9.53, 5.799, 10.07]]}}, "structure_relaxed_by_dft": {"cubic_cell_side_angstrom": 11.109, "positions_angstrom": {"Hf": [[4.725, 8.991, 10.511], [5.642, 10.19, 7.687], [5.522, 5.03, 10.551], [10.658, 11.004, 1.994], [8.438, 0.795, 7.835], [2.979, 9.894, 2.039], [7.444, 10.545, 4.787], [2.87, 6.769, 3.003], [10.74, 6.658, 8.774], [8.823, 2.063, 3.7], [3.546, 3.508, 1.48], [8.44, 5.419, 2.286], [1.69, 1.786, 3.575], [2.571, 4.115, 9.124], [5.308, 1.67, 9.761], [8.493, 4.32, 8.978], [10.823, 2.787, 0.404], [6.095, 6.921, 4.95], [4.799, 1.277, 4.388]], "Lu": [[0.349, 4.814, 3.166], [2.475, 1.626, 6.962], [3.203, 4.512, 5.399], [2.158, 6.932, 10.901], [10.757, 3.519, 6.419], [5.224, 6.851, 7.974], [7.739, 10.834, 0.704], [7.85, 7.177, 10.446], [5.928, 7.742, 2.07], [9.064, 8.553, 2.951], [10.346, 10.034, 9.827], [2.222, 0.856, 10.305], [10.846, 10.923, 5.661], [8.836, 8.486, 7.074], [3.488, 9.546, 5.054], [2.07, 8.99, 8.034], [0.348, 7.91, 4.822], [7.52, 2.946, 0.715]], "O": [[9.627, 9.659, 0.805], [1.462, 9.402, 5.966], [4.188, 2.612, 5.731], [9.899, 5.109, 7.674], [7.508, 5.12, 0.447], [0.769, 8.308, 9.707], [6.777, 1.298, 4.031], [7.504, 10.177, 6.879], [9.355, 9.205, 5.129], [9.335, 1.623, 1.589], [6.386, 1.017, 8.077], [6.158, 9.449, 0.797], [5.631, 7.0, 11.044], [8.499, 0.098, 9.756], [1.343, 5.731, 9.298], [7.004, 7.417, 6.618], [5.437, 3.834, 1.08], [3.765, 1.975, 0.165], [1.207, 2.951, 10.163], [3.526, 2.235, 8.788], [10.004, 10.502, 7.665], [1.955, 11.032, 8.391], [4.71, 5.956, 6.037], [1.942, 3.875, 7.204], [1.676, 6.204, 4.585], [6.533, 3.326, 9.72], [6.794, 5.988, 3.397], [7.79, 3.522, 2.766], [3.646, 2.153, 3.004], [9.259, 8.209, 9.167], [3.692, 7.939, 1.335], [8.922, 2.725, 7.676], [3.316, 4.955, 11.092], [6.981, 8.7, 3.924], [4.374, 10.593, 3.178], [8.507, 10.778, 2.951], [4.555, 7.729, 3.932], [9.23, 3.066, 10.372], [0.148, 0.646, 0.029], [10.829, 1.115, 3.724], [6.177, 8.693, 8.99], [2.211, 8.688, 3.476], [1.32, 3.057, 1.914], [0.417, 1.578, 6.567], [1.409, 6.294, 1.746], [6.949, 5.781, 8.991], [4.128, 8.892, 7.042], [10.09, 4.353, 1.556], [4.695, 10.783, 9.414], [4.36, 5.045, 8.814], [3.528, 7.801, 9.381], [1.394, 3.446, 4.632], [9.834, 3.613, 4.479], [2.683, 0.572, 4.977], [3.002, 10.044, 0.043], [5.372, 10.76, 5.613], [1.612, 0.215, 2.15], [8.819, 0.866, 5.54], [3.591, 4.898, 3.143], [9.911, 6.521, 3.449], [10.882, 7.552, 6.946], [8.04, 7.365, 1.503], [6.367, 1.217, 0.296], [10.987, 9.446, 3.192], [9.493, 5.788, 10.068]]}}, "run_times": ["melt and quench on the learned potential PET-MAD-S 1.6 (with VASP's single points, to correct its pressure), 6 runs (97 to 102 atoms): 7,637 to 10,119 s each on 4 vCPUs (AMD EPYC).", "r²SCAN+rVV10 relaxation in VASP, 6 runs (97 to 102 atoms): 1,238 to 6,608 s each on 16 vCPUs (AMD EPYC, Intel Xeon).", "r²SCAN response to a field in VASP, 4 runs (97 to 102 atoms): 4,229 to 5,695 s each on 16 vCPUs (AMD EPYC).", "r²SCAN+rVV10 force constants in VASP, 4 runs (97 to 102 atoms): 973 to 2,011 s each on 16 vCPUs (AMD EPYC, Intel Xeon).", "r²SCAN+rVV10 elastic constants in VASP, 6 runs (97 to 102 atoms): 1,584 to 3,689 s each on 16 vCPUs (AMD EPYC, Intel Xeon).", "HSE06 levels in VASP, 4 runs (97 to 102 atoms): 506 to 775 s each on 16 vCPUs (AMD EPYC).", "r²SCAN optical spectrum in VASP, 4 runs (97 to 102 atoms): 1,312 to 2,036 s each on 16 vCPUs (AMD EPYC, Intel Xeon)."]}